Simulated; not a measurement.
{"formula": "Ca4MnN4", "space_group": "P-1", "property": "magnetic ordering temperature, exchange couplings and magnons", "method": {"name": "r²SCAN fit to collinear orders' energies, with a classical Monte Carlo", "program": "The DFT code and UppASD 6.0.2", "known_error": "On insulators in our tests, it came within a quarter of the measured ordering temperature for 8 of 17, and was mostly too high."}, "notes": ["These values belong to the calculated collinear order, which may well not be the real one, and another order would have others.", "The couplings are from the energies of collinear orders, with the relaxed crystal held. 24 runs were made, in cells of up to 36 atoms. The k-meshes have 36 to 75 points.", "The model leaves out anisotropy, which can hold a collinear order against a small gain.", "The Curie–Weiss temperature is much rougher than an ordering temperature, and can have the wrong sign where couplings compete.", "A coupling's neighbours are the number of such pairs that an atom of its first site has, on average.", "With the same couplings, quantum spins S would have mean-field and Curie–Weiss temperatures (S + 1)/S times as large as these classical ones.", "For Cr, Mn, Fe and Ni, r²SCAN's couplings are about 1.2 to 2.2 times too strong (judging by Alaei et al., arXiv:2504.15764). Classical spins order too low, which partly hides that in the temperature.", "The remaining notes are on the crystal's structure and ground state.", "r²SCAN can choose the wrong magnetic order, or give one to a crystal that really has none."], "caution": "Some of these results are doubtful; see the notes after them.", "values": {"neel_temperature_K": null, "mean_field_temperature_K": null, "curie_weiss_temperature_K": -23, "model_keeps_the_order": false, "magnon_bandwidth_meV": null, "mean_spins_with_what_they_induce_μB": {"Mn": 3.0}, "chief_couplings": [{"pair": "Mn–Mn", "distance_Å": 5.05, "neighbours": 1, "spins": "opposed", "J_meV": -5.05}, {"pair": "Mn–Mn", "distance_Å": 5.52, "neighbours": 1, "spins": "opposed", "J_meV": -1.17}, {"pair": "Mn–Mn", "distance_Å": 5.92, "neighbours": 2, "spins": "parallel", "J_meV": 2.14}, {"pair": "Mn–Mn", "distance_Å": 5.95, "neighbours": 2, "spins": "opposed", "J_meV": -6.88}, {"pair": "Mn–Mn", "distance_Å": 6.57, "neighbours": 1, "spins": "parallel", "J_meV": 4.03}, {"pair": "Mn–Mn", "distance_Å": 6.71, "neighbours": 2, "spins": "opposed", "J_meV": 1.29}, {"pair": "Mn–Mn", "distance_Å": 6.86, "neighbours": 1, "spins": "opposed", "J_meV": 0.56}, {"pair": "Mn–Mn", "distance_Å": 7.34, "neighbours": 1, "spins": "opposed", "J_meV": 1.0}, {"pair": "Mn–Mn", "distance_Å": 8.66, "neighbours": 2, "spins": "opposed", "J_meV": 0.45}, {"pair": "Mn–Mn", "distance_Å": 8.78, "neighbours": 2, "spins": "opposed", "J_meV": 0.36}]}, "structure": {"cell": {"a": 5.951, "b": 5.924, "c": 8.658, "alpha": 71.28, "beta": 78.81, "gamma": 68.78}, "sites": [["Ca", "2i", 0.2118, 0.434, 0.3351], ["Ca", "2i", 0.2311, 0.9564, 0.118], ["Ca", "2i", 0.2716, 0.5142, 0.9299], ["Ca", "2i", 0.2739, 0.7845, 0.5233], ["Mn", "2i", 0.2769, 0.1519, 0.7471], ["N", "2i", 0.0261, 0.2943, 0.8886], ["N", "2i", 0.0795, 0.1738, 0.5931], ["N", "2i", 0.4728, 0.3612, 0.6968], ["N", "2i", 0.4937, 0.8361, 0.8472]], "relaxed_in": "r²SCAN", "starting_structure": "a calculated one from the Materials Project"}, "ground_state": {"method": "r²SCAN", "program": "dft", "energy_above_hull_meV_per_atom": 73, "magnetic_order": "antiferromagnetic"}, "notes_on_the_results": {"notes": ["They are fitted to E = −Σ J e·e over pairs of unit vectors, so a positive J favours parallel spins. There are 13 couplings, out to 8.8 Å, which take in those of longer bonds. Of the couplings, 3 are too small to tell from none, and taken as none. The fit has no separate term for 2 bonds within that reach, the shortest at 8.20 Å, so their couplings are either missing or taken in by others. The fit misses the energies by 0.36 meV per spin, where those energies span 29 meV per spin. So large a misfit could hide weak couplings that matter, so the results are rough.", "All of one atom's couplings add up to: Mn +22.6 meV. In such a sum each counts as positive where it favours this order. In the model, parallel spins lie 14 meV per spin above this order, with the structure held.", "Cooled in UppASD, the model ends in another collinear order, 0.99 meV per spin below this order. That gain is 8.0% of the cooled state's energy. In that state the Mn–Mn pairs at 5.52 Å that are opposed in this order have a mean cosine of +1.00, and the Mn–Mn pairs at 8.66 Å that are opposed in this order have a mean cosine of +1.00.", "In a classical Monte Carlo (UppASD) the cooled state orders at 55 K, against 95 K in mean field. Since that state isn't the collinear order that was calculated, neither of its temperatures is given as a value.", "The remaining notes are on the crystal's structure and ground state.", "Another structure of this formula, one from the Materials Project in space group Pnma, lies 7 meV per atom below the crystal.", "Without a U, the gap in r²SCAN of a compound with moments on an open d shell can be several times too narrow."]}, "run_times": {"this_property": ["r²SCAN single point, 24 runs (spin-polarised): from 14 s (18 atoms, 75 k-points) to 47 s (36 atoms, 40 k-points) on 16 vCPUs, summing to 9.1 min.", "UppASD, classical Heisenberg Monte Carlo temperature scan with the model's ground state (4 spins and 30 couplings per cell, supercells of some thousands of spins): 23 s on 16 vCPUs (Intel Xeon).", "Together these used 2.5 vCPU-hours."]}}